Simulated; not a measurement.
{"property": "capture of carriers at a defect's level", "host": "Hf₀.₅Zr₀.₅O₂ in hafnia's polar orthorhombic form, with Hf and Zr in alternate (001) planes", "formula": "HfZrO4", "space_group": "Pc", "defect": "Al on a site of Hf next to Y on a site of Zr", "symbol": "Al_Hf–Y_Zr", "level": "(0/-1)", "series": ["Capture at the levels of Al_Hf–Y_Zr in Hf₀.₅Zr₀.₅O₂ in hafnia's polar orthorhombic form, with Hf and Zr in alternate (001) planes", "Capture at the (0/-1) level of Al_Hf in Hf₀.₅Zr₀.₅O₂ in hafnia's polar orthorhombic form, with Hf and Zr in alternate (001) planes, alone and with a neighbouring defect", "Capture at the (0/-1) level of Y_Zr in Hf₀.₅Zr₀.₅O₂ in hafnia's polar orthorhombic form, with Hf and Zr in alternate (001) planes, alone and with a neighbouring defect"], "method": "Every value is calculated by DFT, and not measured, in our plane-wave PAW DFT code. Each is under its method's name: the screened hybrid HSE06; DD-r²SCAN, which is r²SCAN with a share of 1/ε∞ = 0.205 of unscreened exact exchange; the middle-range hybrid HISS; or plain r²SCAN, whose gap is too narrow. The cell has 144 sites, on r²SCAN's lattice, with one mean-value k-point and smooth cutoffs centred on 510 eV (HSE06 and HISS) and 540 eV (DD-r²SCAN and r²SCAN). Each charge's start came from a search of many sites, shapes and spins in r²SCAN and HSE06, on an earlier build. HSE06 relaxed those starts. To find two states that a downhill path joins, one charge's structure is then given the other charge and relaxed. Each method relaxed both states at those spins, and followed each along the line through the minima, with closed shells kept unpolarised. Lower electronic states were searched for at both minima's structures, and not at the other points. The points take a looser SCF tolerance than the default, which moved a test's energy by under 0.2 meV. Where the carrier leaves its orbital on the defect, the difference of the two curves is extended as a straight line. Levels have Kumagai and Oba's correction (Phys. Rev. B 89, 195205), and count from that method's own band edges. The ions beyond the cell are added, as a second vibration that a point charge displaces, to the relaxation energies, Huang–Rhys factors, light, barriers and cross-sections. Cross-sections follow Alkauskas, Yan and Van de Walle (Phys. Rev. B 90, 075202), on each method's anharmonic curves. All take HSE06's electron–phonon coupling with the bands within 26 meV of the edge, uncorrected for the cell's charge, and a point charge's Sommerfeld factor at HSE06's harmonic mean mass. That analysis is by our own code. There is no spin–orbit coupling, dispersion term, vibrational entropy or narrowing of the gap by vibrations.", "lab_check": {"result": "This kind missed most of the marks that were set before it was compared with measurements. Only its levels passed. The figures are HSE06's, mostly for Si, Ge and GaN, and no gate oxide or silicon nitride was checked.", "levels": "Passed in HSE06 and DD-r²SCAN, and missed in the other two. 55 of 57 were found, and missed by 0.13 eV on average (10% of the gap), and by up to 0.67. DD-r²SCAN's missed by 0.13, HISS's by 0.18 and r²SCAN's by 0.28. Differences within a host missed by 0.14 eV, which is 90% of their mean size, though those over 0.2 eV had the right sign in 93% of pairs. The only three in oxides (Ga₂O₃ and ZnO) were all about 0.4 eV too shallow (34 to 71% of their depth). HSE06's gaps of GaN and AlN are 8% too narrow, and the other hybrids' 5 to 16% too wide. Oxides' gaps may be further off.", "relaxation_energies": "Missed. 20 were too large by 0.17 eV on average (53% of the measured mean), as an offset and not a factor, and the other hybrids' were larger still. In GaN about 0.07 eV of that comes from how the measured ones are defined. Changes within a host were good to 28%, and those over 0.1 eV had the right sign in 96% of pairs. Ten phonon energies were 37% too low, largely as they leave out the ions beyond the cell.", "light": "Missed. All 16 energies were too low, by 0.45 eV on average (17%; DD-r²SCAN's missed by 12% and HISS's by 11%) and by up to 1.3 in ZnO, though changes over 0.2 eV within a host all had the right sign. Ten widths in GaN were within 11% on average, but their order was unreliable.", "cross_sections": "Missed badly. 30 of 44 got a value. The 16 that release under three times their relaxation energy were off by a median factor of 10, and by up to 10⁵. The other 14 were off by a median factor of about 6,000, and by up to 10¹⁰ or more, nearly all too low, as were all 7 at attractive centres.", "barriers": "Missed. The cross-sections' own had a value for only 11, which missed by 0.02 eV on average, or as much as their size. Of the 16 classical barriers on the curves, 8 were under 0.1 eV, and the rest were 0.12 to 2.3 eV. So a high barrier or a small cross-section here doesn't show that the real capture is slow."}, "known_error": "A random sample, of 69 levels of 25 defects, was repeated in HSE06 in a cell about twice as large, at one k-point. In gaps over 2 eV the levels moved by 0.3% of the gap on average, the relaxation energies by 1.5% of their mean and the barriers by 5% of theirs. In narrower gaps those were 1.3%, 7% and 27%, the last mostly in a few cases. Cross-sections typically moved under twofold, but at worst by over 10⁵ (in Ge). By the later, fuller set of those repeats, about one in nine distances between the minima, and one in seven Huang–Rhys factors, moved by 10% or more. Searching 26 crossings in all coordinates changed their barriers by about 20% of their mean, and lowered 5 by over 0.1 eV. In a small cell, VASP's HSE06 repeated 172 sums of the two relaxation energies to 0.3% of their mean in the wider gaps, and to 0.5% in the narrower. In one more it ended in another electronic state, and was 55% higher. A barrier that rests on an extended curve is rough. Searching 61 defects again, with three times the random moves, found a lower state at 7 of their 183 stable charges (4%).", "definitions": "Q is the mass-weighted distance along the straight line from the higher charge's minimum (x = 0) to the lower's (x = 1). A charge's relaxation energy is its energy at the other's structure above its own minimum. Its phonon energy is from the cell's curvature along Q about that minimum, and its Huang–Rhys factor counts the phonons in its relaxation. A barrier on the curves is the least classical energy at which the two states meet, with the carrier at its band's edge. Tunnelling or a crossing off the line can make a real activation energy far lower, and a repulsive centre's field adds to it. Marcus's is (released − λ)²/4λ, for the mean relaxation energy λ, where the two are within twofold. A capture is inverted if it releases more than the final charge's relaxation energy. Light's energies are vertical ones, between the level and that band's edge. They're given where they lie in the gap and both charges keep the carrier on the defect, and don't show that it glows. A width is at half height, for a Gaussian. It takes one vibration along the line for all those in the cell, and so is narrower than they would give wherever soft and stiff ones both take part. A cross-section is for direct capture by many phonons alone, into one final structure, and is the coefficient over √(3kT/m), with the density-of-states mass. It leaves out capture through excited or hydrogen-like states, other vibrations, Auger capture and light, so a real one can be far larger. The carrier is taken to be in its band, though many oxides trap holes by themselves. A host's atom between the sites, with an empty site beside it, has sometimes just swung aside by about 1 Å, with its bonds whole. A small v is a vacancy.", "notes_with_values_in_HSE06_unless_they_name_another_method": ["In this host HSE06 traps a hole with no defect, about 0.35 eV from its band's edge. So a defect binds one only by as much as its level is deeper than that.", "Some of these results are doubtful; see the notes after them."], "band_gap_eV": {"HSE06": 5.62, "DD-r²SCAN": 6.33, "HISS": 6.49, "r²SCAN": 4.47}, "level_above_valence_band_eV": {"HSE06": 1.73, "DD-r²SCAN": 1.85, "HISS": 2.26, "r²SCAN": 0.65}, "distance_between_the_minima_u½Å": {"HSE06": 5.33, "DD-r²SCAN": 5.3, "HISS": 5.44, "r²SCAN": 5.21}, "longest_move_of_an_atom_Å": {"HSE06": 0.94, "DD-r²SCAN": 0.94, "HISS": 0.98, "r²SCAN": 0.9}, "part_of_each_relaxation_energy_from_ions_beyond_the_cell_eV": 0.29, "states": [{"charge": 0, "net_spin_μB": 0, "structure_in_HSE06": "One O lies between the sites, with 1 O at 1.46 Å, 1 Al at 1.83 Å and 1 Y at 2.39 Å. One Y lies on a 7-fold site of Zr, with 8 O at 2.14 to 2.92 Å. One Al lies 0.49 Å from a 7-fold site of Hf, with 6 O at 1.81 to 2.29 Å. A 3-fold site of O is empty, 1.07 Å from the O, 2.21 Å from the Y and 2.47 Å from the Al.", "relaxation_is_a_rough_one_from_an_extended_curve_in": "HSE06 and DD-r²SCAN", "relaxation_energy_eV": {"HSE06": 2.81, "DD-r²SCAN": 2.89, "HISS": 3.65, "r²SCAN": 1.43}, "phonon_energy_meV": {"HSE06": 67, "DD-r²SCAN": 67, "HISS": 74, "r²SCAN": 58}, "Huang_Rhys_factor": {"HSE06": 41.0, "DD-r²SCAN": 42.0, "HISS": 49.0, "r²SCAN": 23.0}}, {"charge": -1, "net_spin_μB": 1, "structure_in_HSE06": "One Y lies on a 7-fold site of Zr, with 7 O at 2.13 to 2.45 Å. One Al lies 0.35 Å from a 7-fold site of Hf, with 6 O at 1.91 to 2.02 Å. Those two atoms are 3.91 Å apart.", "relaxation_is_a_rough_one_from_an_extended_curve_in": "HSE06, DD-r²SCAN, HISS and r²SCAN", "relaxation_energy_eV": {"HSE06": 4.36, "DD-r²SCAN": 4.56, "HISS": 4.92, "r²SCAN": 4.04}, "phonon_energy_meV": {"HSE06": 30, "DD-r²SCAN": 32, "HISS": 34, "r²SCAN": 29}, "Huang_Rhys_factor": {"HSE06": 140.0, "DD-r²SCAN": 140.0, "HISS": 140.0, "r²SCAN": 130.0}}], "electron_capture": {"reaction": "Al_Hf–Y_Zr(0) + e⁻ → Al_Hf–Y_Zr(-1)", "centre": "neutral", "energy_released_eV": {"HSE06": 3.89, "DD-r²SCAN": 4.48, "HISS": 4.24, "r²SCAN": 3.81}, "barrier_rests_on_an_extended_curve_in": "HSE06, DD-r²SCAN, HISS and r²SCAN", "barrier_on_the_curves_eV": {"HSE06": 0.02, "DD-r²SCAN": 0.0, "HISS": 0.04, "r²SCAN": 0.0}, "Marcus's_barrier_eV": {"HSE06": 0.01, "DD-r²SCAN": 0.04, "HISS": 0.0}, "no_cross_section": "No usable electron–phonon coupling was obtained."}, "hole_capture": {"reaction": "Al_Hf–Y_Zr(-1) + h⁺ → Al_Hf–Y_Zr(0)", "centre": "attractive", "energy_released_eV": {"HSE06": 1.73, "DD-r²SCAN": 1.85, "HISS": 2.26, "r²SCAN": 0.65}, "Marcus's_barrier_eV": {"HSE06": 0.24, "DD-r²SCAN": 0.24, "HISS": 0.24}, "no_cross_section": "No usable electron–phonon coupling was obtained."}, "agreement_between_methods": {"the_level_lies": {"in the gap's lower half": "HSE06, DD-r²SCAN, HISS and r²SCAN"}, "the_lower_barrier_on_the_curves_is": {"the electron's": "HSE06, DD-r²SCAN, HISS and r²SCAN"}, "the_electron's_capture_is": {"not inverted": "HSE06, DD-r²SCAN, HISS and r²SCAN"}, "the_hole's_capture_is": {"not inverted": "HSE06, DD-r²SCAN, HISS and r²SCAN"}, "range_of_λ_among_the_hybrids_as_percent_of_its_mean": 18}, "atoms_in_HSE06": {"orbital_that_takes_the_carrier": "By Löwdin's projections at x = 0.5 and one k-point, which can make like atoms differ, it has 47% on O1 (mostly p) and 36% on O2 (mostly p), and 2% on the half of the atoms that is furthest from the defect.", "bonds_and_near_distances_that_change_most_Å_from_0_to_-1": ["O2–O1 1.465 → 2.468", "O1–Hf1 3.342 → 2.376", "O2–Al1 2.288 → 1.982", "O2–Y1 2.915 → 3.077", "O3–Al1 1.814 → 1.950", "O2–Hf2 2.167 → 2.058"], "columns": "atom | place at x = 0, in Å from the defect's middle | move to x = 1, in Å | moments at x = 0 and 1, in μB | Bader charges likewise", "nearest_atoms": ["Y1 | -0.01 1.34 -1.67 | -0.04 -0.01 0.04 | 0.00 0.01 | 2.28 2.27", "Al1 | 0.40 -1.59 1.28 | 0.05 0.22 -0.12 | 0.00 0.01 | 2.58 2.59", "O1 | 0.28 -0.11 0.20 | -0.93 0.10 0.13 | 0.00 0.76 | -0.82 -0.96", "O2 | 1.75 -0.15 0.11 | 0.06 -0.11 0.12 | 0.00 0.10 | -0.80 -1.41", "O3 | -1.04 -2.35 2.08 | 0.02 0.05 -0.04 | 0.00 0.00 | -1.50 -1.46", "O4 | 1.53 -2.70 2.23 | 0.00 0.08 -0.05 | 0.00 0.00 | -1.48 -1.46", "O5 | 0.77 -0.41 2.75 | -0.02 0.07 -0.01 | 0.00 0.01 | -1.45 -1.45", "O6 | 1.21 -2.61 -0.23 | -0.06 0.01 -0.03 | 0.00 0.00 | -1.47 -1.46", "O7 | 0.86 -0.42 -2.51 | -0.04 0.01 0.03 | 0.00 0.00 | -1.36 -1.38", "O8 | 1.34 2.45 -0.30 | -0.02 -0.02 0.00 | 0.00 0.00 | -1.39 -1.40", "O9 | -1.88 0.30 -2.42 | -0.04 0.01 -0.01 | 0.00 0.00 | -1.38 -1.38", "O10 | -1.21 2.81 -2.93 | 0.00 -0.01 0.00 | 0.00 0.00 | -1.41 -1.41", "O11 | 1.55 2.45 -2.94 | 0.00 0.00 0.01 | 0.00 0.00 | -1.39 -1.39", "O12 | -1.40 2.55 -0.28 | 0.01 0.10 0.00 | 0.00 0.00 | -1.41 -1.40", "Hf1 | -2.56 1.44 1.01 | 0.11 -0.06 -0.02 | 0.00 0.00 | 2.74 2.76", "O13 | -3.17 -0.28 0.17 | -0.04 -0.02 0.02 | 0.00 0.07 | -1.39 -1.35", "O14 | -1.83 0.34 2.64 | -0.07 0.07 0.15 | 0.00 0.00 | -1.37 -1.36", "Hf2 | 2.88 1.50 0.93 | -0.05 -0.11 -0.03 | 0.00 0.00 | 2.77 2.77", "Zr1 | -0.09 1.32 3.45 | 0.00 0.02 0.03 | 0.00 0.00 | 2.75 2.73", "Zr2 | -2.72 -1.31 3.44 | -0.01 0.01 0.00 | 0.00 0.00 | 2.75 2.73"]}, "curves_in_HSE06": {"columns": "x | Q in u½Å | the cell's energy in eV above its own minimum, of Al_Hf–Y_Zr(0) | of Al_Hf–Y_Zr(-1). Brackets mark a point that the curve leaves out, as one charge's electrons are changing their state there or before it, and a dash one that wasn't obtained.", "points": ["-0.33 | -1.74 | 2.663 | –", "-0.26 | -1.38 | 1.452 | –", "-0.18 | -0.98 | 0.637 | –", "-0.12 | -0.64 | 0.239 | (4.149)", "0.00 | 0.00 | 0.000 | (3.785)", "0.12 | 0.67 | 0.170 | 2.827", "0.25 | 1.33 | 0.554 | 1.824", "0.38 | 2.00 | 1.020 | 1.105", "0.50 | 2.67 | 1.481 | 0.628", "0.62 | 3.33 | 1.874 | 0.326", "0.75 | 4.00 | 2.162 | 0.143", "0.88 | 4.66 | 2.348 | 0.038", "1.00 | 5.33 | (2.467) | 0.000", "1.25 | 6.64 | (2.742) | 0.218", "1.39 | 7.43 | (3.115) | 0.639", "1.55 | 8.28 | (3.880) | 1.462", "1.69 | 9.03 | – | 2.684"]}, "host_crystal": {"primitive_cell_Å": ["0.0000 5.0511 0.0000", "-0.0077 0.0000 5.0781", "5.2654 0.0000 -0.0080"], "supercell_matrix": [[-2, 1, -1], [1, -2, -1], [-1, -2, 1]], "nearest_image_Å": 12.5, "means_over_directions_in_r²SCAN": {"optical_permittivity": 4.88, "static_permittivity": 23.6, "mean_longitudinal_optical_phonon_meV": 83}, "masses_of_one_band_and_valley_in_HSE06": {"electron": {"density_of_states": 1.8, "harmonic_mean": 1.8}, "hole": {"density_of_states": 2.5, "harmonic_mean": 1.7}}}, "notes_on_the_results": {"notes_with_values_in_HSE06_unless_they_name_another_method": ["At the other charge's structure Al_Hf–Y_Zr(0) has a lower electronic state than the one whose values are given: by 1.18 eV in HISS (net spin 2 μB) and 0.43 eV in r²SCAN (net spin 2 μB).", "Al_Hf–Y_Zr(-1) is never the lowest charge (a negative U), by at least 0.23 eV: 0 and -2 are equal at 1.50 eV from the valence band's edge.", "In HSE06, DD-r²SCAN, HISS and r²SCAN an atom moves by over 0.6 Å, so one straight vibration describes the change only roughly.", "In r²SCAN the relaxation energy of Al_Hf–Y_Zr(0) is from a calculated point that the curves leave out, where the carrier has partly spread. The extended curve passes above it, at 2.05 eV, since the spreading lowers that point and the extension can overshoot."]}, "run_times": ["HSE06 relaxation and search for lower electronic states in our DFT code, 3 runs (144 atoms): 34 to 49 s each on one H100.", "HSE06 in our DFT code: both charges' relaxations, the points of both curves, and the searches for lower electronic states (144 atoms): 311 s on one H100.", "HSE06 relaxation of the perfect supercell, and band edges in the primitive cell, in our DFT code (144 atoms): 24 s on one H200.", "HSE06 electron–phonon couplings with the band edges in our DFT code (144 atoms): 69 s on one H100.", "DD-r²SCAN in our DFT code: both charges' relaxations, the points of both curves, and the searches for lower electronic states (144 atoms): 442 s on one H100.", "DD-r²SCAN relaxation of the perfect supercell, and band edges in the primitive cell, in our DFT code (144 atoms): 24 s on one H200.", "HISS in our DFT code: both charges' relaxations, the points of both curves, and the searches for lower electronic states (144 atoms): 490 s on one H100.", "HISS relaxation of the perfect supercell, and band edges in the primitive cell, in our DFT code (144 atoms): 34 s on one H200.", "r²SCAN in our DFT code: both charges' relaxations, the points of both curves, and the searches for lower electronic states (144 atoms): 1,497 s on 32 vCPUs (AMD EPYC 9755).", "r²SCAN relaxation of the perfect supercell, and band edges in the primitive cell, in our DFT code (144 atoms): 17 s on 32 vCPUs (AMD EPYC)."]}